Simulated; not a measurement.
{"formula": "GdAu3Al7", "space_group": "R-3c", "property": "optical response and colour of a metal", "method": {"name": "r²SCAN", "program": "dft", "known_error": "In our tests on 21 metals, its reflectance near 633 nm missed the measured one by 4 percentage points in the median, but by 19 to 28 in copper, TiN and AuAl₂, and in an earlier test by 38 in VN."}, "notes": ["The spectrum is that of independent particles, without local fields or spin–orbit coupling. The free electrons' damping isn't calculated, but taken as 0.1 eV. The transitions between bands are smeared by 0.1 eV, and their lifetimes, which would smooth peaks and dips, are left out.", "r²SCAN puts the filled d bands of Au too high, so any transitions from them begin too low, in a true metal by some tenths of an eV. These are the figures of the magnetic order that is given, and can change much with that order. The plasma energy and colour can be far off if the moments are false. r²SCAN misplaces the f levels of Gd, so the transitions from or to them are unreliable.", "The remaining notes are on the crystal's structure and ground state.", "r²SCAN can choose the wrong magnetic order in a metal."], "caution": "Some of these results are doubtful; see the notes after them.", "values": {"unscreened_plasma_energy_of_free_electrons_eV": null, "reflectance_percent": null, "colour_CIELAB": null}, "structure": {"cell": {"a": 8.07, "c": 20.997}, "sites": [["Gd", "6b", 0, 0, 0], ["Au", "18e", 0.3238, 0, 0.25], ["Al", "6a", 0, 0, 0.25], ["Al", "36f", 0.0102, 0.2049, 0.137]], "relaxed_in": "r²SCAN", "starting_structure": "a measured one from the Crystallography Open Database"}, "ground_state": {"method": "r²SCAN", "program": "dft", "energy_above_hull_meV_per_atom": 2, "magnetic_order": "antiferromagnetic", "kind_of_order_is_decided_in_this_method": false}, "notes_on_the_results": {"notes": ["The DFT code lacked the memory to interpolate this spectrum, and summed it over its coarse mesh of k-points alone, so its values can be far off.", "The DFT code lacked the memory to interpolate between k-points, and summed over this coarse mesh's own, so these figures can be far off. They aren't given as values.", "The free electrons' plasma energy is 2.87 eV (3.0 across c and 2.5 along c). The plasmon is given for light polarised across c, where the crystal conducts best. That polarisation's ε₁ first rises through zero at 0.58 eV, but with an ε₂ of 30 that is too damped to count as a plasmon. The lowest zero that is sharp, or has little loss, is the plasmon at 15.02 eV.", "The transitions between bands give a mean ε₂ of 24 at 0.5 eV, 32 at 1 eV, 28 at 2 eV, 20 at 3 eV and 6.9 at 5 eV. Up to 8 eV, it has a local peak of 34 at 1.7 eV. For light polarised across c, their ε₂ is already over 1 at 0.3 eV, the lowest energy that is looked at, so no onset is given. A clear window, in which it stays under 1 just above the plasmon, is looked for only where the plasmon lies under 5 eV.", "At 633 nm (1.96 eV) the mean ε is 7.5 + 27i, which carries no surface plasmon at this wavelength, so that the quality −ε₁/ε₂ counts as 0, and a flat surface reflects 56%, as a mean over polarisations. By axis it reflects 56% across c and 54% along c, a contrast of 2 points.", "It reflects 57% at 450 nm, 55% at 550 nm and 56% at 650 nm. In daylight that is a lightness L* of 80, with a* = 0 (red is positive and green negative) and b* = 0 (yellow is positive and blue negative), for a chroma of 0.", "An opaque piece absorbs 44% of sunlight (AM1.5G), and a free film 10 nm thick, with its ε averaged over directions, would pass 16% of daylight.", "A sphere of it in water, far smaller than the wavelength, has a cross-section for absorption, in μm² for each μm³, of 10 from 400 to 700 nm and 3.2 from 700 to 1350 nm, as means over photon energy. It has no strong, clear peak between 0.5 and 5 eV, but rises to 66 by 5 eV. The sphere's plasmon needs ε₁ near −3.5 and a small ε₂.", "From 800 to 2500 nm the transitions between bands give a mean ε₂ of 26. Within that range their ε₂ is 24 at 0.5 eV, 17 at 0.75 eV, 32 at 1 eV, 29 at 1.25 eV and 29 at 1.5 eV.", "From 2.44 eV to 3.05 eV, ε₁ is negative for one polarisation and positive for another, and that is the widest of several such stretches. But to count as hyperbolic it has to be larger in size than ε₂ in both, and no such range is 0.05 eV wide. Within that stretch it comes nearest at 2.72 eV, where ε is −2.7 + 21i across c and 5.4 + 27i along c.", "The remaining notes are on the crystal's structure and ground state.", "The magnetic order is undecided, since the lowest states are too close to rank with confidence."]}, "run_times": {"this_property": ["r²SCAN single point with independent-particle optics (44 atoms, 108 k-points, 278 empty bands, spin-polarised): 19 min on 16 vCPUs (AMD EPYC)."]}}